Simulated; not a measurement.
{"formula": "NiPdPt2", "space_group": "R3m", "property": "relaxed structure and formation energy", "method": {"name": "r²SCAN", "program": "dft", "known_error": "On magnetic metals in our tests, it missed measured formation enthalpies by 0.08 eV per atom and volumes by 2% on average. Its competing phases and elements may have used any of our builds. Put on one zero, their energies agreed within 0.13 meV per atom in nine of ten, but about one magnetic run in fifty ended in another state."}, "notes": ["A learned potential took the relaxation's first steps, and DFT finished it. No distortion of lower symmetry was looked for, except any that an order of spins or orbitals brings, so the crystal may be unstable against one.", "The values with spin–orbit coupling rest on a further run, with no atom moved and the spins started along c. All the others leave it out.", "The hull is built from a list of measured and predicted phases of these elements, in the same method. Most of those were relaxed by a learned potential and then loosely by DFT, which in a few left the potential's cell as it was.", "In our tests the cohesive energies of 22 transition metals missed by 0.4 eV per atom on average, and a compound carries its elements' errors in proportion.", "The states at the Fermi level are averaged over about 0.1 eV.", "A label such as Pt1 counts that element's sites, in the structure's order.", "The formation energy is relative to ferromagnetic fcc Ni, fcc Pd (ferromagnetic in r²SCAN, unlike the real metal; the moments lower that metal by about 10 meV per Pd atom) and fcc Pt.", "r²SCAN can give a metal moments that are too large, or that the real one lacks, and can choose the wrong order."], "structure": {"cell": {"a": 2.733, "c": 26.579}, "sites": [["Ni", "3a", 0, 0, 0], ["Pd", "3a", 0, 0, 0.167], ["Pt", "3a", 0, 0, 0.4107], ["Pt", "3a", 0, 0, 0.5894]], "relaxed_in": "r²SCAN", "before_relaxation": {"source": "a calculated one from the Alexandria database", "space_group": "R3m", "cell": {"a": 2.758, "c": 26.7}, "sites": [["Ni", "3a", 0, 0, 0], ["Pd", "3a", 0, 0, 0.1672], ["Pt", "3a", 0, 0, 0.4113], ["Pt", "3a", 0, 0, 0.5892]]}}, "values": {"formation_energy_eV_per_atom": -0.11, "energy_above_hull_meV_per_atom": 9, "cohesive_energy_eV_per_atom": 5.14, "band_gap_eV": 0.0, "states_at_fermi_level_per_eV_per_atom": 0.59, "unenhanced_sommerfeld_coefficient_mJ_per_K2_per_mol_of_atoms": 1.38, "density_g_per_cm3": 16.09, "volume_Å3_per_atom": 14.32, "magnetic_order": "ferromagnetic", "kind_of_order_is_decided_in_this_method": true, "net_moment_μB_per_formula_unit": 1.89, "formation_energy_with_spin_orbit_eV_per_atom": -0.103, "band_gap_with_spin_orbit_eV": 0.0, "states_at_fermi_level_with_spin_orbit_per_eV_per_atom": 0.61, "dimensions_of_bonding": 3, "is_polar": true, "nearest_neighbours_Å": {"Ni–Pt": 2.59, "Pd–Pd": 2.73}, "neighbours": {"Ni": "6 Pt at 2.59 Å and 6 Ni at 2.73 Å [cuboctahedron]", "Pd": "6 Pd at 2.73 Å and 6 Pt (3 at 2.85 and 3 at 2.86 Å) [anticuboctahedron]", "Pt1": "3 Ni at 2.59 Å, 6 Pt at 2.73 Å and 3 Pd at 2.86 Å [anticuboctahedron]", "Pt2": "3 Ni at 2.59 Å, 6 Pt at 2.73 Å and 3 Pd at 2.85 Å [cuboctahedron]"}, "lowest_mixture_of_other_formulas": [{"formula": "NiPd2Pt2", "space_group": "I4/mmm", "share_of_atoms": 0.625, "formation_energy_eV_per_atom": -0.096, "structure_is_by_analogy": true}, {"formula": "NiPt2", "space_group": "I4/mmm", "share_of_atoms": 0.375, "formation_energy_eV_per_atom": -0.125, "structure_is_from": "Alexandria"}], "energy_above_that_mixture_meV_per_atom": -4}, "notes_on_the_results": {"notes": ["The crystal lies 9 meV per atom above another structure of this formula, one from Alexandria in space group P4/mmm. That structure has a formation energy of −0.120 eV per atom and 14.1 Å³ per atom, and is listed with 4 atoms in its primitive cell. On its own mesh of k-points, that structure's gap is zero in r²SCAN."]}, "run_times": {"relaxation_and_ground_state": ["The learned potential PET-OMat, first guess at the structure, which DFT may not use (4 atoms): 7 s on 4 vCPUs (Intel Xeon).", "r²SCAN single point, 7 runs: from 9 s (4 atoms, 169 k-points, spin-polarised) to 67 s (4 atoms, 1,600 k-points, spin-polarised, light settings) on 4 vCPUs (Intel Xeon), summing to 2.9 min.", "r²SCAN single point, 7 runs (spin-polarised): from 7 s (8 atoms, 841 k-points) to 46 s (16 atoms, 1,444 k-points) on 16 vCPUs, summing to 2.2 min.", "r²SCAN relaxation (4 atoms, 784 k-points, spin-polarised, 6 steps): 31 s on 4 vCPUs (Intel Xeon).", "r²SCAN relaxation, 4 runs (spin-polarised): from 9 s (8 atoms, 841 k-points, 4 steps) to 3.0 min (16 atoms, 1,444 k-points, 4 steps) on 16 vCPUs, summing to 4.8 min.", "r²SCAN single point with band energies (4 atoms, 5,776 k-points, bands at 338 k-points, spin-polarised): 43 s on 16 vCPUs (Intel Xeon).", "r²SCAN single point with density of states (4 atoms, 2,646 k-points, spin-polarised): 28 s on 16 vCPUs (Intel Xeon).", "r²SCAN+SOC single point with density of states (4 atoms, 2,646 k-points): 28 s on 16 vCPUs (AMD EPYC).", "Together these used 2.5 vCPU-hours."]}}